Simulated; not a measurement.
{"material": "amorphous Hf₅₇Si₃₅Sr₈ oxide", "nominal_atomic_percent": {"Hf": 19.52, "O": 65.75, "Si": 11.99, "Sr": 2.74}, "how_its_cells_were_made": "The learned potential PET-MAD-S 1.6 cooled 6 melts of about 100 atoms (starting temperature 4200 to 4500 K) at 93 to 98 K/ps, with its pressure corrected to DFT's, to 45% of their starting temperature, and then to 300 K in a few ps. VASP, in r²SCAN+rVV10 without spin, then relaxed each glass's atoms and volume at 0 K. Springs kept the hot anions from pairing. So fast a quench leaves more disorder than a real glass has, and the composition may really crystallise or unmix.", "cell": "Number 2 of 6. One cell's values scatter about the glass's.", "atoms_in_the_cell": {"Hf": 19, "O": 65, "Si": 12, "Sr": 3}, "structure": {"method": "A learned potential's quench, last relaxed in r²SCAN+rVV10 by our DFT code.", "cubic_cell_side_angstrom": 10.719, "positions_angstrom": {"Hf": [[3.63, 2.08, 7.87], [7.77, 5.52, 6.05], [8.05, 7.13, 9.24], [1.97, 4.92, 7.87], [8.6, 8.64, 4.57], [5.71, 9.39, 8.13], [0.53, 5.47, 10.62], [10.26, 8.9, 1.77], [1.36, 10.2, 7.03], [2.95, 10.32, 3.13], [8.45, 0.82, 6.54], [5.39, 5.12, 8.4], [5.89, 2.93, 5.96], [7.74, 0.67, 9.94], [3.21, 10.36, 10.27], [0.25, 0.91, 4.37], [7.07, 8.65, 1.24], [9.11, 3.89, 8.42], [7.91, 0.9, 3.05]], "O": [[9.75, 10.15, 3.36], [3.68, 6.23, 7.82], [0.55, 2.84, 4.71], [4.2, 0.34, 1.34], [1.07, 5.29, 4.41], [8.72, 2.5, 9.69], [8.14, 9.63, 6.14], [5.72, 5.24, 2.23], [4.68, 3.67, 4.3], [7.3, 6.72, 0.44], [2.73, 3.64, 6.75], [1.92, 1.15, 7.69], [10.39, 4.24, 1.17], [1.83, 10.36, 5.01], [7.66, 6.99, 4.84], [4.45, 1.61, 6.21], [10.43, 0.45, 6.36], [7.97, 2.83, 6.97], [4.27, 2.98, 1.16], [9.21, 2.17, 2.08], [2.03, 4.13, 0.67], [7.06, 4.33, 4.46], [1.61, 1.1, 2.8], [6.71, 1.08, 5.22], [5.86, 5.06, 6.43], [10.6, 8.82, 7.99], [1.25, 8.61, 2.97], [6.26, 1.81, 2.48], [7.55, 5.16, 8.31], [0.51, 4.0, 8.96], [7.0, 9.17, 9.93], [7.84, 4.28, 1.34], [10.42, 8.11, 5.47], [8.89, 7.02, 7.32], [5.77, 4.88, 10.36], [2.8, 9.02, 1.13], [9.62, 0.15, 9.16], [4.52, 0.3, 4.0], [6.26, 7.34, 8.26], [9.51, 5.68, 9.68], [3.75, 8.54, 3.85], [2.52, 8.47, 7.28], [4.92, 6.3, 4.23], [7.97, 10.53, 1.22], [2.71, 1.74, 10.22], [9.69, 4.6, 6.14], [7.04, 0.29, 8.1], [9.59, 8.37, 10.31], [5.43, 7.98, 1.98], [4.01, 8.49, 9.4], [5.41, 9.56, 6.16], [4.37, 0.15, 8.73], [0.78, 6.38, 7.08], [3.46, 3.97, 9.25], [6.87, 9.8, 3.76], [9.0, 1.48, 4.64], [5.46, 3.16, 7.95], [0.14, 10.25, 0.54], [1.48, 9.87, 9.35], [3.12, 6.63, 2.32], [6.05, 1.48, 10.6], [0.74, 7.13, 1.13], [8.57, 8.03, 2.4], [9.45, 4.43, 3.56], [1.91, 6.66, 9.47]], "Si": [[3.18, 3.25, 10.7], [5.65, 4.86, 3.82], [5.24, 1.64, 1.25], [9.17, 3.8, 2.1], [10.37, 7.54, 6.99], [2.07, 7.76, 1.81], [5.74, 10.48, 4.88], [2.98, 7.56, 8.55], [4.46, 7.34, 3.07], [6.65, 5.25, 0.91], [10.56, 4.32, 4.76], [10.54, 9.6, 9.64]], "Sr": [[2.1, 7.29, 5.1], [0.23, 1.93, 0.14], [2.51, 3.58, 3.29]]}}, "density": {"method": "The volume that VASP's r²SCAN+rVV10 gave after the learned potential's quench.", "known_error": "It was 4% from the measured density (root mean square) in 45 oxide glasses and dense films.", "g_per_cm3": 6.78}, "thermal_conductivity": {"method": "Calculated by the harmonic theory of Allen and Feldman, in r²SCAN+rVV10 without spin, by our plane-wave PAW DFT code. That relaxed the cell's atoms again at its volume, to 0.003 eV/Å, and found its force constants by perturbation theory, at 500 eV and Γ. They were interpolated to 4×4×4 wavevectors, with the long-ranged forces of the Born charges. A mode's diffusivity sums its couplings to the others by the heat flux, and we gave that sum's delta function a Gaussian's standard deviation of 1.3 meV, which is four spacings of the lower half of the modes. The modes have Bose–Einstein statistics, and the structure is frozen at every temperature. Anharmonicity, the long free paths of sound waves, any electrons' heat and a film's interfaces are left out.", "known_error": "It usually reads low, and it failed its check on films. For about 55 bulk oxide glasses at room temperature, it gave a median 0.8 of the measured value, and 0.65 to 1.1 for eight in ten. About a quarter of those were measured as diffusivities, which we multiplied by our own heat capacities. For 19 oxide and nitride films the median was 0.8 too, but that range was 0.5 to 1.6, and it predicted the changes between one laboratory's films no better than assuming none. In–Zn and In–Ga–Zn oxides read 0.45 to 0.75, and no oxide of Hf or Zr could be checked. Other temperatures are nearly unchecked, and the cold values can be much lower still, as Si₃N₄'s was at 100 K.", "at_300_k_w_per_m_k": 0.677, "along_x_y_and_z_at_300_k_w_per_m_k": [0.703, 0.651, 0.676], "by_temperature_w_per_m_k": {"100 K": 0.342, "150 K": 0.464, "200 K": 0.557, "250 K": 0.625, "300 K": 0.677, "400 K": 0.744, "500 K": 0.783, "600 K": 0.808}}, "dielectric_response": {"method": "Perturbation theory in r²SCAN+rVV10 by our DFT code, on a shifted 2×2×2 mesh, with the ions' part from the harmonic modes at Γ. One soft mode can dominate that part in a cell.", "known_error": "These weren't themselves checked against measurements. In 356 oxide cells both constants were a median 2% above those of a method in VASP, whose static constant erred by about 25% against measured oxides. That one was 1.6 to 1.8 times too high for five of nine films with much La or Zr, and only 0.4 to 0.6 of the four highest measured constants, those of Nb₂O₅, SrTa₂O₆, LaLuO₃ and a bismuth borate.", "electronic_dielectric_constant": 3.59, "static_dielectric_constant": 13.7, "mean_born_charges_e": {"Hf": 4.75, "O": -2.17, "Si": 3.58, "Sr": 2.61}}, "run_times": ["r²SCAN+rVV10 relaxation, perturbation theory with a field and Allen–Feldman sums in our DFT code (99 atoms): 642 s on 16 vCPUs (AMD EPYC)."]}